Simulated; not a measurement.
{"conductor": "Ru (hcp)", "grain_boundary": "asymmetric 70° boundary (10 -6 -4 1)/(8 -6 -2 -9)", "guest": "H", "series": ["One H atom in each repeat of the asymmetric 70° boundary (10 -6 -4 1)/(8 -6 -2 -9) of Ru (hcp)"], "method_of_the_energies": "Plane-wave PAW DFT in our DFT code, at 0 K, without vibrations or spin–orbit coupling. The periodic cell has 238 atoms, and two boundaries about 16 Å apart, which an inversion makes alike. r²SCAN relaxed its atoms (to 0.015 eV/Å, on a coarser mesh, and without the program's test for saddles) and its third vector. The energies are single points on a mesh of 20 k-points in the whole zone, in a single layer along the normal, with a Gaussian smearing of 0.15 eV extrapolated to none, and with the search for lower electronic states on. Those in PBEsol and RPBE are on r²SCAN's structures, scaled evenly to each method's own bulk volume. The plane waves fade out smoothly around 540 eV in r²SCAN, 510 eV in PBEsol and 510 eV in RPBE. The segregation energy is the cost of moving the guest to the boundary from the perfect crystal, so a negative one favours the boundary. In the perfect crystal the guest has the lowest of 3 forms that r²SCAN relaxed, in holes that a learned potential proposed or in an atom's place. That cell is fixed, and has 144 sites and 66 k-points. Any of the host's atoms that are gained or lost count at the bulk's energy. The clean boundary has the same cutoffs and k-points.", "method_of_the_resistance": "Landauer transmission at zero bias between two semi-infinite perfect crystals, from plane-wave PAW DFT in our DFT code, in r²SCAN, PBEsol and LAK (the meta-GGA of Lebeda, Aschebrock and Kümmel), all on one structure. The junction's potential comes from a slab of 344 atoms, with about 15 Å or more of each crystal, k-points that span 38 Å or more, a Gaussian smearing of 0.1 eV and no search for lower electronic states. Each crystal's potential comes from a bulk run of its own. The plane waves fade out smoothly around 540 eV in r²SCAN, 510 eV in PBEsol and 570 eV in LAK. The conductance per area, G, is averaged over the electrons' energies at 300 K, with the atoms at rest, and is summed over 52 inequivalent k-points in r²SCAN, on a fixed mesh of 10×10. With G₁ and G₂ the perfect crystals' ballistic conductances, the specific resistance is 1/G − (1/G₁ + 1/G₂)/2, a formula that takes the arriving electrons' directions to be randomised. 1 fΩ m² is 10⁻¹⁵ Ω m². The junction is one boundary of the periodic cell, cut midway to the next on each side, and not relaxed again. The program's second, refined self-consistent run was left out.", "structure_found_by": "The clean boundary is the lowest that r²SCAN relaxed after a search on learned potentials. The learned potential PET-MAD relaxed one H atom in each of 152 of the boundary's holes, which gave 112 unlike sites that lie within 4 Å of its plane and beside a disturbed atom. This series takes that potential's three lowest, and others spread evenly over its ranks. This one was number 1 from the lowest, and r²SCAN relaxed it, with no annealing. The guests repeat with the cell.", "tests": "For three lone O and C atoms at such boundaries in Ru and Cu, finer meshes at the boundary changed the segregation energy by at most 0.025 eV (2.5%). A finer sum over k-points, with 15 Å of each crystal in place of 11, changed the added resistance by at most 3% of itself. Thicker grains weren't tested with a guest. Without one, grains about 1.7 times as thick changed the resistance by 7% in MoSi2, by 4% in Cu and by under 2% in seven other conductors. On 15 ordered grain boundaries in 11 conductors, 25 Å of each crystal in the slab changed the resistance by at most 0.5%. As a second code, SIESTA with TBtrans repeated 21 of our smaller general boundaries and faults in PBEsol, on the same structures and by the same formula. Of those, 9 had guests, and all were drawn at random. Our DFT code's whole resistance differed from SIESTA's by a median 0.9%, and by at most 19%.", "lab_check": "We found no usable measurement of what a known amount of an impurity adds to a boundary's resistance. On elemental metals' clean boundaries this method missed its lab check, as in earlier studies, since real polycrystals resisted up to several times as much. These energies haven't been compared with measurements.", "geometry": {"chosen": "At random, from the boundaries with unlike planes on the two sides that fit a small periodic cell, are turned by over 15° and lie over 10° from a symmetric one. It stands for a general boundary, but isn't a draw from a real film's.", "lower grain": {"plane": "(10 -6 -4 1)", "along_x": "[0 -1 1 -2]"}, "upper grain": {"plane": "(8 -6 -2 -9)", "along_x": "[-2 -5 7 0]"}, "disorientation_deg": 70, "that_smallest_equivalent_rotation's_axis_from_the_boundary's_normal_deg": 36, "largest_strain_of_either_grain_in_the_plane_percent": 0.14, "r²SCAN_lattice_constants_A": [2.704, 2.704, 4.262]}, "guests_per_nm2": 0.99, "segregation_energy_eV": {"r²SCAN": -0.42, "PBEsol": -0.4, "RPBE": -0.36}, "resistance": {"r²SCAN": {"specific_resistance_fOhm_m2": 0.769, "conductance_per_fOhm_m2": 0.7129, "perfect_crystal's_ballistic_conductance_per_fOhm_m2": {"lower grain": 1.48, "upper grain": 1.69}, "percent_of_channels_reflected": {"lower grain": 51.9, "upper grain": 57.7}, "percent_that_must_reflect_for_want_of_a_channel_at_the_same_wavevector_of_this_cell": {"lower grain": 0.0, "upper grain": 12.0}, "change_in_the_resistance_on_every_other_k_point_percent": 0.4}, "PBEsol": {"specific_resistance_fOhm_m2": 0.771, "conductance_per_fOhm_m2": 0.7103, "perfect_crystal's_ballistic_conductance_per_fOhm_m2": {"lower grain": 1.48, "upper grain": 1.68}, "percent_of_channels_reflected": {"lower grain": 51.8, "upper grain": 57.7}, "percent_that_must_reflect_for_want_of_a_channel_at_the_same_wavevector_of_this_cell": {"lower grain": 0.0, "upper grain": 13.0}, "change_in_the_resistance_on_every_other_k_point_percent": 0.2}, "LAK": {"specific_resistance_fOhm_m2": 0.776, "conductance_per_fOhm_m2": 0.7098, "perfect_crystal's_ballistic_conductance_per_fOhm_m2": {"lower grain": 1.48, "upper grain": 1.69}, "percent_of_channels_reflected": {"lower grain": 52.2, "upper grain": 57.9}, "percent_that_must_reflect_for_want_of_a_channel_at_the_same_wavevector_of_this_cell": {"lower grain": 0.0, "upper grain": 12.0}, "change_in_the_resistance_on_every_other_k_point_percent": 0.4}}, "its_range_across_methods_as_percent_of_their_mean": 0.9, "resistivity_that_one_such_boundary_across_a_line_every_10_nm_would_add_uOhm_cm": {"r²SCAN": 7.69, "PBEsol": 7.71, "LAK": 7.76}, "the_clean_boundary": {"r²SCAN_energy_J_m2": 2.21, "specific_resistance_fOhm_m2": {"r²SCAN": 0.76, "PBEsol": 0.763, "LAK": 0.765}}, "added_resistance": {"fOhm_m2": {"r²SCAN": 0.009, "PBEsol": 0.008, "LAK": 0.011}, "as_percent_of_the_clean": {"r²SCAN": 1.2, "PBEsol": 1.1, "LAK": 1.4}, "agreement": "It's within our margin of 1.5% in every method.", "fOhm_m2_on_every_other_k_point": {"r²SCAN": 0.01, "PBEsol": 0.009, "LAK": 0.011}}, "the_boundary": {"about": "In r²SCAN, against the perfect crystal with as many atoms. An atom is disturbed if its dozen or so nearest neighbours lie, as a root mean square, over 0.26 Å from their places on either side. Those counts, the distances and the holes are of the host's atoms alone. A guest's neighbours reach to 1.25 times its shortest bond to another element, allowing for the atoms' sizes.", "guests": [{"height_over_the_boundary's_plane_A": -0.1, "neighbours_A": [["Ru", 1.86], ["Ru", 1.9], ["Ru", 1.92], ["Ru", 2.06]], "Voronoi_volume_A3": 10.4, "Bader_charge_e": -0.25}], "the_guest_in_the_bulk": {"sort": "an added atom", "neighbours_A": [["Ru", 1.93], ["Ru", 1.93], ["Ru", 1.93], ["Ru", 1.93], ["Ru", 1.93], ["Ru", 1.93]], "Voronoi_volume_A3": 7.2, "Bader_charge_e": -0.23}, "farthest_that_a_host_atom_moved_A": 0.06, "with_the_guests": {"repeat's_area_A2": 100.7, "excess_volume_A3_per_A2": 0.3, "disturbed_atoms_per_nm2": 38.7, "thickness_of_their_layer_A": 6.9, "change_in_pairs_within_3.24_A_per_nm2": {"Ru–Ru": -16.9}, "shortest_distances_A": {"Ru–Ru": {"here": 2.4, "in_the_bulk": 2.64}}, "roomiest_hole's_distance_to_its_atoms_A": {"here": 2.11, "in_the_bulk": 1.89}}, "clean": {"repeat's_area_A2": 100.7, "excess_volume_A3_per_A2": 0.29, "disturbed_atoms_per_nm2": 38.7, "thickness_of_their_layer_A": 6.9, "change_in_pairs_within_3.24_A_per_nm2": {"Ru–Ru": -16.9}, "shortest_distances_A": {"Ru–Ru": {"here": 2.39, "in_the_bulk": 2.64}}, "roomiest_hole's_distance_to_its_atoms_A": {"here": 2.11, "in_the_bulk": 1.89}}}, "structure": {"repeat_in_the_plane_A": [[9.7382, 0.0, 0.0], [4.1066, 10.3436, 0.0]], "lower_crystal": {"fills_the_heights_below_A": -0.134, "vectors_A": [[-9.7382, 0.0, 0.0], [-4.1066, -10.3436, 0.0], [-3.7427, -2.0334, 0.2681]], "atoms_A": [["Ru", 5.054, 1.687, -1.586], ["Ru", 3.558, 0.169, -0.022]]}, "atoms_between_A": [["Ru", 3.566, 0.167, -0.027], ["Ru", 10.279, 10.177, 0.027], ["Ru", 3.91, 8.487, 0.289], ["Ru", 6.545, 8.134, 0.32], ["Ru", 9.913, 6.444, 0.54], ["Ru", 2.799, 6.115, 0.568], ["Ru", 6.177, 4.414, 0.779], ["Ru", 8.796, 4.07, 0.799], ["Ru", 2.449, 2.377, 1.02], ["Ru", 5.061, 2.042, 1.082], ["Ru", 8.416, 0.347, 1.314], ["Ru", 1.32, 0.011, 1.342], ["Ru", 8.787, 8.667, 1.613], ["Ru", 11.404, 8.319, 1.673], ["Ru", 5.03, 6.625, 1.887], ["Ru", 7.657, 6.282, 1.923], ["Ru", 11.056, 4.585, 2.091], ["Ru", 3.935, 4.251, 2.137], ["Ru", 9.941, 2.193, 2.389], ["Ru", 7.308, 2.549, 2.406], ["Ru", 3.553, 0.505, 2.664], ["Ru", 6.167, 0.194, 2.701], ["Ru", 3.913, 8.856, 2.924], ["Ru", 6.503, 8.493, 2.983], ["Ru", 9.933, 6.8, 3.242], ["Ru", 2.794, 6.492, 3.275], ["Ru", 8.819, 4.406, 3.435], ["Ru", 6.18, 4.758, 3.482], ["Ru", 2.451, 2.703, 3.718], ["Ru", 5.059, 2.385, 3.746], ["Ru", 8.396, 0.698, 3.95], ["Ru", 1.335, 0.35, 4.001], ["Ru", 8.843, 8.995, 4.223], ["Ru", 11.424, 8.707, 4.411], ["Ru", 7.62, 6.648, 4.534], ["Ru", 5.027, 7.049, 4.636], ["Ru", 11.018, 4.884, 4.747], ["Ru", 3.938, 4.634, 4.749], ["Ru", 9.966, 2.52, 4.98], ["Ru", 7.3, 2.916, 5.073], ["Ru", 3.559, 0.823, 5.366], ["Ru", 6.18, 0.507, 5.471], ["Ru", 8.771, 4.876, 5.966], ["Ru", 12.258, 6.779, 5.975], ["Ru", 6.934, 8.693, 5.981], ["Ru", 9.736, 7.275, 5.989], ["Ru", 6.145, 5.243, 6.229], ["Ru", 5.012, 2.87, 6.255], ["Ru", 8.597, 0.181, 6.447], ["Ru", 2.342, 2.884, 6.504], ["Ru", 1.317, 0.318, 6.581], ["Ru", 4.38, 8.4, 6.695], ["H", 4.649, 0.307, 6.839], ["Ru", 3.674, 4.984, 7.174], ["Ru", 9.5, 2.48, 7.346], ["Ru", 11.353, 8.718, 7.396], ["Ru", 10.789, 4.958, 7.445], ["Ru", 6.977, 1.942, 7.675], ["Ru", 7.719, 6.882, 7.81], ["Ru", 8.873, 9.234, 8.031], ["Ru", 7.958, 4.329, 8.151], ["Ru", 4.232, 1.595, 8.201], ["Ru", 5.147, 6.589, 8.479], ["Ru", 6.216, 8.966, 8.533], ["Ru", 5.495, 3.945, 8.589], ["Ru", 1.666, 1.344, 8.774], ["Ru", 12.173, 6.318, 9.014], ["Ru", 2.761, 3.625, 9.072], ["Ru", 8.804, 0.897, 9.234], ["Ru", 3.584, 8.622, 9.266], ["Ru", 9.543, 5.893, 9.534], ["Ru", 9.955, 3.281, 9.677], ["Ru", 6.167, 0.504, 9.722], ["Ru", 10.685, 8.295, 9.814], ["Ru", 6.916, 5.535, 10.108], ["Ru", 7.305, 2.829, 10.168], ["Ru", 3.564, 0.111, 10.276], ["Ru", 8.048, 7.9, 10.289], ["Ru", 4.309, 5.168, 10.587], ["Ru", 4.682, 2.493, 10.663], ["Ru", 5.062, 10.137, 10.82], ["Ru", 5.437, 7.549, 10.894], ["Ru", 11.449, 4.812, 11.157], ["Ru", 2.084, 2.153, 11.238], ["Ru", 12.164, 9.761, 11.387], ["Ru", 12.557, 7.177, 11.446], ["Ru", 8.81, 4.425, 11.684], ["Ru", 9.191, 1.776, 11.728], ["Ru", 9.531, 9.398, 11.918], ["Ru", 9.928, 6.801, 11.971], ["Ru", 6.186, 4.045, 12.221], ["Ru", 6.55, 1.407, 12.246], ["Ru", 6.93, 9.036, 12.448], ["Ru", 7.313, 6.435, 12.516], ["Ru", 3.572, 3.68, 12.749], ["Ru", 3.943, 1.054, 12.789], ["Ru", 4.307, 8.676, 13.007], ["Ru", 4.689, 6.064, 13.041], ["Ru", 10.677, 3.312, 13.284], ["Ru", 1.319, 0.689, 13.321], ["Ru", 11.423, 8.305, 13.542], ["Ru", 11.803, 5.69, 13.591], ["Ru", 8.054, 2.933, 13.809], ["Ru", 8.436, 0.315, 13.859], ["Ru", 8.805, 7.934, 14.078], ["Ru", 9.182, 5.322, 14.125], ["Ru", 5.437, 2.571, 14.352], ["Ru", 9.921, 10.295, 14.392], ["Ru", 6.18, 7.569, 14.613], ["Ru", 6.558, 4.952, 14.659], ["Ru", 2.818, 2.204, 14.885], ["Ru", 7.299, 9.924, 14.925], ["Ru", 3.562, 7.193, 15.147], ["Ru", 3.938, 4.58, 15.196], ["Ru", 9.931, 1.835, 15.421], ["Ru", 4.678, 9.566, 15.467], ["Ru", 10.675, 6.828, 15.686], ["Ru", 11.053, 4.212, 15.729], ["Ru", 7.311, 1.469, 15.962], ["Ru", 11.794, 9.195, 16.004]], "upper_crystal": {"fills_the_heights_above_A": 16.111, "vectors_A": [[-9.7382, 0.0, 0.0], [-4.1066, -10.3436, 0.0], [0.7426, 4.988, 0.2679]], "atoms_A": [["Ru", 8.054, 6.457, 16.222], ["Ru", 8.431, 3.841, 16.267]]}}, "run_times": ["relaxations of the guest in the boundary's holes, on the learned potential PET-MAD (238 atoms): 523 s on 32 vCPUs (Intel Xeon).", "r²SCAN relaxation of the boundary with its guest, in our DFT code (238 atoms): 376 s on 32 vCPUs (Intel Xeon).", "r²SCAN single points of the grains' perfect crystals, in our DFT code, 2 runs (2 atoms): 10 to 12 s each on one H200.", "r²SCAN relaxation of the clean boundary, in our DFT code (236 atoms): 16 s on one H200.", "relaxations of the guest in the perfect crystal's holes, on the learned potential PET-MAD (145 atoms): 96 s on 32 vCPUs (AMD EPYC).", "r²SCAN relaxation of the guest in the perfect crystal, in our DFT code, 3 runs (144 to 145 atoms): 14 to 18 s each on one H200.", "r²SCAN single point of the perfect supercell, in our DFT code (144 atoms): 56 s on 16 vCPUs (AMD EPYC).", "r²SCAN single point of the guest in the perfect crystal, in our DFT code (145 atoms): 90 s on one H200.", "r²SCAN single point of the perfect supercell, in our DFT code (144 atoms): 72 s on one H200.", "PBEsol relaxation of the bulk, in our DFT code (2 atoms): 8 s on 16 vCPUs (AMD EPYC).", "PBEsol single point of the guest in the perfect crystal, in our DFT code (145 atoms): 52 s on one H200.", "PBEsol single point of the perfect supercell, in our DFT code (144 atoms): 40 s on one H200.", "RPBE relaxation of the bulk, in our DFT code (2 atoms): 9 s on 16 vCPUs (AMD EPYC).", "RPBE single point of the guest in the perfect crystal, in our DFT code (145 atoms): 69 s on one H200.", "RPBE single point of the perfect supercell, in our DFT code (144 atoms): 44 s on one H200.", "r²SCAN single point of the bicrystal with its guests, in our DFT code (238 atoms): 93 s on one H100.", "PBEsol single point of the bicrystal with its guests, in our DFT code (238 atoms): 57 s on one H100.", "PBEsol single points of the grains' perfect crystals, in our DFT code (2 atoms): 13 s on one H200.", "RPBE single point of the bicrystal with its guests, in our DFT code (238 atoms): 52 s on one H100.", "RPBE single points of the grains' perfect crystals, in our DFT code (2 atoms): 9 s on one H200.", "r²SCAN single point of the bicrystal, in our DFT code (236 atoms): 90 s on one H200.", "PBEsol single point of the bicrystal, in our DFT code (236 atoms): 50 s on one H200.", "RPBE single point of the bicrystal, in our DFT code (236 atoms): 46 s on one H200.", "r²SCAN transmission in our DFT code (344 atoms): 333 s on one H100.", "PBEsol transmission in our DFT code (344 atoms): 306 s on one H100.", "LAK transmission in our DFT code (344 atoms): 367 s on one H100.", "r²SCAN transmission in our DFT code (343 atoms): 297 s on one H200.", "PBEsol transmission in our DFT code (343 atoms): 279 s on one H200.", "LAK transmission in our DFT code (343 atoms): 324 s on one H200.", "r²SCAN relaxation of the boundary with its guests taken out again, in our DFT code (236 atoms): 209 s on 32 vCPUs (AMD EPYC)."]}